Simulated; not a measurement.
{"formula": "LiTaSe2", "space_group": "P6_3/mmc", "property": "relaxed structure and formation energy", "method": {"name": "r²SCAN", "program": "dft", "known_error": "On compounds other than oxides and halides in our tests, it missed measured formation enthalpies by 0.06 eV per atom and volumes by 1.6% on average. Its competing phases and elements may have used any of our builds. Put on one zero, their energies agreed within 0.13 meV per atom in nine of ten, but about one magnetic run in fifty ended in another state."}, "notes": ["A learned potential took the relaxation's first steps, and DFT finished it. No distortion of lower symmetry was looked for, except any that an order of spins or orbitals brings, so the crystal may be unstable against one.", "The values with spin–orbit coupling rest on a further run, with no atom moved. All the others leave it out.", "The hull is built from a list of measured and predicted phases of these elements, in the same method. Most of those were relaxed by a learned potential and then loosely by DFT, which in a few left the potential's cell as it was.", "In our tests the cohesive energies of 22 transition metals missed by 0.4 eV per atom on average, and a compound carries its elements' errors in proportion.", "The formation energy is relative to bcc Li, bcc Ta and trigonal Se."], "values": {"formation_energy_eV_per_atom": -1.149, "energy_above_hull_meV_per_atom": 0, "cohesive_energy_eV_per_atom": 4.8, "band_gap_eV": 0.8, "gap_is_direct": false, "least_direct_gap_eV": 1.55, "density_g_per_cm3": 7.97, "volume_Å3_per_atom": 18.02, "magnetic_order": "none", "formation_energy_with_spin_orbit_eV_per_atom": -1.142, "band_gap_with_spin_orbit_eV": 0.76, "least_direct_gap_with_spin_orbit_eV": 1.32, "dimensions_of_bonding": 3, "is_polar": false, "nearest_neighbours_Å": {"Ta–Se": 2.61, "Li–Se": 2.67}, "neighbours": {"Li": "6 Se at 2.67 Å [LiSe₆ octahedron, angles 82 to 98°]", "Ta": "6 Se at 2.61 Å, 2 Li at 3.40 Å and 6 Ta at 3.50 Å [TaSe₆ trigonal prism]", "Se": "3 Ta at 2.61 Å and 3 Li at 2.67 Å"}, "shortest_distances_of_other_pairs_Å": {"Li–Li": 3.5}, "lowest_mixture_of_other_formulas": [{"formula": "Li2Ta3Se6", "space_group": "P6_322", "share_of_atoms": 0.825, "formation_energy_eV_per_atom": -1.123, "structure_is_by_analogy": true}, {"formula": "Li2Se", "space_group": "Fm-3m", "share_of_atoms": 0.15, "formation_energy_eV_per_atom": -1.429, "structure_is_from": "the Materials Project"}, {"formula": "Ta", "space_group": "P-42_1m", "share_of_atoms": 0.025, "formation_energy_eV_per_atom": -0.01, "lies_below_the_elements_reference": true, "structure_is_from": "the Materials Project"}], "energy_above_that_mixture_meV_per_atom": -7}, "structure": {"cell": {"a": 3.5, "c": 13.586}, "sites": [["Li", "2a", 0, 0, 0], ["Ta", "2b", 0, 0, 0.25], ["Se", "4f", "1/3", "2/3", 0.1279]], "relaxed_in": "r²SCAN", "before_relaxation": {"source": "a calculated one from the Open Quantum Materials Database", "space_group": "P6_3/mmc", "cell": {"a": 3.506, "c": 13.636}, "sites": [["Li", "2a", 0, 0, 0], ["Ta", "2b", 0, 0, 0.25], ["Se", "4f", "1/3", "2/3", 0.1277]]}}, "notes_on_the_results": {"notes": ["Through its 6 Se, Li shares faces with 2 Ta, edges with 6 Li, and corners with 12 Ta. Through its 6 Se, Ta shares faces with 2 Li, edges with 6 Ta, and corners with 12 Li.", "Learned potentials relaxed some other structures of this formula and put them higher, and DFT didn't calculate them. The nearest is in space group P-3m1, and is estimated to lie about 155 meV per atom higher.", "The relaxed crystal is itself among the listed phases, one built by analogy with a form of LiNbSe₂.", "No moments survive from a start with parallel spins.", "The band gap is indirect, from Γ to a point near k = (0.18, 0.18, 0). The least direct gap lies at H. Here k is in the reciprocal axes of the conventional cell.", "At its size, the gap in r²SCAN is typically 20 to 40% too narrow, by our tests, and can be under half the real one."]}, "run_times": {"relaxation_and_ground_state": ["The learned potential PET-MAD, first guess at the structure, which DFT may not use (8 atoms): 10 s on 4 vCPUs (AMD EPYC).", "r²SCAN single point, 4 runs (8 atoms): from 3 s (98 k-points) to 10 s (98 k-points, spin-polarised) on 4 vCPUs, summing to 24 s.", "r²SCAN relaxation (8 atoms, 192 k-points, 6 steps): 13 s on 4 vCPUs (Intel Xeon).", "r²SCAN single point with band energies, 3 runs (8 atoms, 243 k-points): from 9 s (bands at 8 k-points) to 16 s (bands at 91 k-points) on 4 vCPUs (Intel Xeon), summing to 36 s.", "r²SCAN+SOC single point with band energies (8 atoms, 98 k-points, bands at 10 k-points): 9 s on 4 vCPUs (AMD EPYC).", "Together these used 6.1 vCPU-minutes."]}}